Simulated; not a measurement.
{"formula": "Rb2SrAg2H6", "space_group": "R-3m", "property": "spin–orbit splittings at the band edges", "method": {"name": "r²SCAN with spin–orbit coupling", "program": "dft", "known_error": "In our tests on 11 semiconductors with no atom heavier than tellurium, r²SCAN's split-off energies were typically 5% under the measured ones (in Carrier and Wei, arXiv:cond-mat/0403409), while its gaps are usually too narrow, and its spin splittings have had only one test against measurement (Sakano et al., arXiv:1205.3005)."}, "notes": ["The bands, and so the gap, were made self-consistent with spin–orbit coupling, with no atom moved.", "The crystal has an inversion, which with time reversal keeps every level twofold, so no band's spins are split.", "Coordinates of k are in the reciprocal axes of the conventional cell.", "The remaining notes are on the crystal's structure and ground state.", "The gap in r²SCAN is typically 20 to 30% too narrow, by our tests."], "structure": {"cell": {"a": 6.189, "c": 19.272}, "sites": [["Rb", "6c", 0, 0, 0.2134], ["Sr", "3a", 0, 0, 0], ["Ag", "6c", 0, 0, 0.4184], ["H", "18h", 0.1659, 0.8341, 0.5815]], "relaxed_in": "r²SCAN", "starting_structure": "a calculated one from the Alexandria database"}, "values": {"r²SCAN_gap_without_the_coupling_eV": 2.18, "r²SCAN_gap_with_the_coupling_eV": 2.14, "valence_top_at": "zone-boundary point k = (0, 0, 1.5)", "conduction_bottom_at": "Γ", "valence_spin_splitting_meV": 0, "valence_spin_splitting_coefficient_α_eV_Å": 0, "conduction_spin_splitting_meV": 0, "conduction_spin_splitting_coefficient_α_eV_Å": 0}, "ground_state": {"method": "r²SCAN", "program": "dft", "energy_above_hull_meV_per_atom": 50, "magnetic_order": "none"}, "notes_on_the_results": {"notes": ["Without the coupling, neither edge is a threefold level that lies clear of the other bands, so no split-off energy is given.", "The remaining notes are on the crystal's structure and ground state.", "The crystal's relaxation began in space group C2/m with 11 atoms in the primitive cell, and ended within 0.03 Å of the higher symmetry of space group R-3m."]}, "run_times": {"this_property": ["r²SCAN+SOC single point with band energies (11 atoms, 45 k-points, with a search for the band edges over many further k-points): 16 s on 16 vCPUs (Intel Xeon)."]}}